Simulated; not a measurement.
{"formula": "Sb4Se3S3", "space_group": "Pmc2_1", "property": "vacancy", "of": {"defect": "Sb vacancy", "site": ["Sb", "2b", 0.5, 0.4212, 0.9395], "charge": 0}, "method": {"name": "r²SCAN+rVV10 supercell, relaxed in a fixed cell", "program": "dft", "known_error": "In 25 pure metals the vacancy's energy was 0.3 eV from the measured one on average and up to 1.1 eV off, and five vacancies other than O's in compounds with a gap were 0.2 to 1.1 eV too low; no alloy or metallic compound was checked, and of magnetic compounds only two oxides, whose O vacancies were 0.3 and 0.9 eV too high."}, "notes": ["It is in a supercell of 60 atoms that repeats every 11.4 Å.", "In the compound the chemical potential of Sb is at most its element's, and wherever it is lower, the vacancy costs less by as much.", "Only the neutral defect was calculated, though in a crystal with a gap a charged one may cost less.", "An element's sites are numbered in the order in which the structure lists them.", "The values leave out spin–orbit coupling.", "The remaining notes are on the crystal's structure and ground state.", "Without spin–orbit coupling, a narrow gap in r²SCAN+rVV10 of a compound of Sb, Te, Hg or Tl can be too wide as well as too narrow."], "values": {"formation_energy_with_its_atom_put_in_its_element_eV": 2.29, "the_same_with_no_atom_moved_eV": 3.85, "element_as": "rhombohedral Sb (space group R-3m)", "change_of_net_moment_muB": 1.0}, "structure": {"cell": {"a": 3.913, "b": 11.407, "c": 11.611}, "sites": [["Sb", "2a", 0, 0.0885, 0], ["Sb", "2a", 0, 0.2937, 0.3222], ["Sb", "2b", 0.5, 0.2098, 0.6225], ["Sb", "2b", 0.5, 0.4212, 0.9395], ["Se", "2a", 0, 0.049, 0.6869], ["Se", "2a", 0, 0.3815, 0.5285], ["Se", "2b", 0.5, 0.1233, 0.4152], ["S", "2a", 0, 0.3099, 0.8472], ["S", "2b", 0.5, 0.1968, 0.0932], ["S", "2b", 0.5, 0.4454, 0.2651]], "relaxed_in": "r²SCAN+rVV10", "starting_structure": "a calculated one from the Materials Project"}, "ground_state": {"method": "r²SCAN+rVV10", "program": "dft", "energy_above_hull_meV_per_atom": 7, "magnetic_order": "none"}, "notes_on_the_results": {"notes": ["Of the sites that DFT relaxed, the cheapest is Sb4.", "Relaxing moves the nearest atoms: 3 S by between 0.47 Å inwards and 0.26 Å outwards. That counts only the distance from the site, and the whole move is up to 1.10 Å. The distances that shorten by 0.4 Å or more, to under 3.6 Å, are 1 S–S from 3.54 to 1.98 Å, 1 S–Sb from 3.09 to 2.61 Å, 1 S–Se from 3.91 to 3.46 Å and 1 S–S from 3.91 to 3.41 Å.", "The crystal's gap in r²SCAN+rVV10 is 1.15 eV, and the vacancy leaves 1.0 empty states in it, about 0.4 eV above the valence band.", "A learned potential (PET-OMat) gave DFT its first guesses. It also pushed the atoms around this vacancy to look for other minima, and the lowest that it reached in that way led DFT to the form that counts. Such a search can miss a still lower one. 12 further starting structures for DFT, on three of the sites, had a new bond between two of the vacancy's anions. Those gave no clearly lower form. Also relaxed: Sb1 from a starting structure with bonded anions, 0.02 eV higher (its largest move is Se's 0.86 Å and its shortest new contact is Se–Se at 2.37 Å); Sb3 from a pushed guess, 0.05 eV higher (its largest move is Se's 1.00 Å and its shortest new contact is Se–Se at 2.37 Å); Sb1 from a pushed guess, 0.07 eV higher (its largest move is S's 1.44 Å and its shortest new contact is S–S at 2.06 Å); Sb2 from a pushed guess, 0.12 eV higher; Sb3 from a starting structure with bonded anions, 0.16 eV higher; Sb4 from a starting structure with bonded anions, 0.19 eV higher; Sb4 from a starting structure with bonded anions, 0.40 eV higher; Sb1 from the undistorted crystal, 0.42 eV higher; Sb4 from its first guess, 0.48 eV higher; Sb1 from its first guess, 0.55 eV higher; Sb4 from a starting structure with bonded anions, 0.56 eV higher; Sb1 from a starting structure with bonded anions, 0.59 eV higher; and 4 more."]}, "run_times": {"this_property": ["The learned potential PET-OMat, relaxations of a supercell with a vacancy (59 atoms, 4 defect positions): 71 s on 16 vCPUs (AMD EPYC).", "r²SCAN+rVV10 relaxation in a fixed cell, 14 runs (59 atoms, 4 k-points): from 39 s (9 steps) to 1.8 min (spin-polarised, 7 steps) on 16 vCPUs, summing to 16 min.", "r²SCAN+rVV10 relaxation in a fixed cell, 8 runs (4 k-points): from 4 s (60 atoms, 7 steps) to 9 s (59 atoms, spin-polarised, 15 steps) on one H100 GPU, summing to 48 s.", "r²SCAN+rVV10 relaxation in a fixed cell, 8 runs (59 atoms, 4 k-points): from 1.7 min to 5.0 min (both of those: 9 steps) on 4 vCPUs, summing to 24 min.", "r²SCAN+rVV10 single point, 23 runs: from 17 s (20 atoms, 81 k-points) to 3.2 min (59 atoms, 3×3×3 k-mesh, spin-polarised) on 16 vCPUs, summing to 22 min.", "r²SCAN+rVV10 single point, 33 runs (59 atoms, 4 k-points): from 58 s to 6.0 min (spin-polarised) on 4 vCPUs, summing to 79 min.", "r²SCAN+rVV10 single point, 2 runs (59 atoms, 4 k-points, spin-polarised): 4 s each on one H100 GPU.", "Together these used 17 vCPU-hours and 56 s of an H100.", "Its runs, timed or not, include those on the perfect crystal, but not any shared ones behind its element's energy."]}}